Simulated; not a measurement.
{"material": "amorphous Zn₅₆In₄₄ oxide", "family": "amorphous oxide semiconductors", "design": {"base": "In", "second": "Zn", "second_percent": 56, "third": null, "third_percent": 0, "fourth": null, "fourth_percent": 0}, "nominal_atomic_percent": {"In": 19.82, "O": 54.95, "Zn": 25.23}, "method": "The learned potential PET-MAD-S 1.6 cooled 6 melts of about 101 atoms (starting temperature 2900 to 3400 K) at 63 to 75 K/ps, with its pressure corrected to DFT's, to 45% of their starting temperature, and then to 300 K in a few ps. r²SCAN+rVV10 then relaxed each glass's atoms and volume at 0 K. Springs kept the hot anions from pairing. So fast a quench leaves more disorder than a real glass has, and the composition may really crystallise or unmix. VASP then calculated the cells in r²SCAN+rVV10 at one k-point, without spin. A cell counts as relaxed if no force is over 0.15 eV/Å. A learned potential proposes how the ions follow a strain or a field, and directions in which it slides are pinned. That can leave one cell's modulus a fifth too high. The moduli are Voigt's averages, an upper bound. Neighbours are counted within 1.32 times the cation's usual distance to its three nearest anions, and their means are over the cations. The mean bond length averages each kind of bond's median. The formation energy is from the elements' crystals and molecules, whose runs had their own cutoff and k-meshes, with no correction. The electrons' responses are plain r²SCAN's. ε∞ is from our DFT code, by perturbation theory on a 3×3×3 mesh, with the cells as VASP had relaxed them. The ions' part of κ is VASP's, with Born charges from a finite field at one k-point. The spectrum is VASP's, of independent electrons on a 3×3×3 mesh, with the empty bands raised by HSE06's shift. Tauc's line is fitted where α is 30,000 to 200,000 per cm, and no gap is given where it ends well below the cells' lowest transitions. The index is at 633 nm, from our DFT code's ε∞, with that spectrum's dispersion.", "check_against_measurements": {"summary": "Against measurements on dense films and bulk glasses of oxides and oxynitrides, this method's mean error, and its root-mean-square error in a change, were: density 1% low and 5% (45 cases); Young's modulus 18% low and 21% (29 cases); index 1% high and 3% (34 cases); dielectric constant κ 3% low and 37% (76 cases); Tauc gap 13% low and 23% (31 cases, and 1 with no value). Over amorphous materials of all sorts, they were 1% high and 2% for 50 bond lengths, and 1% high and 13% for 53 coordination numbers. No formation energy or thermal conductivity was compared. Those cases had ε∞ from VASP's finite field at one k-point, so the index and κ with our DFT code's ε∞ haven't been compared with measurements.", "properties": {"density": {"bar": "met", "least_change_taken_as_resolved": "12%"}, "Young's modulus": {"bar": "missed, with an error in a change of 21% (23% among films), against a bar of 11% and 64% for predicting no change", "least_change_taken_as_resolved": "26%"}, "refractive index": {"bar": "missed, with an error in a change of 4.1% among films, against a bar of 3.5% and 19% for predicting no change", "least_change_taken_as_resolved": "7%"}, "dielectric constant κ": {"bar": "missed, with an error in a change of 37% (45% among films), against a bar of 15% and 90% for predicting no change", "least_change_taken_as_resolved": "57%"}, "mean bond length": {"bar": "missed, with an error in a change of 2.7% among films, against a bar of 2% and 22% for predicting no change", "least_change_taken_as_resolved": "4%"}, "mean coordination number": {"bar": "missed, with an error in a change of 13% (15% among films), against a bar of 10% and 69% for predicting no change", "least_change_taken_as_resolved": "17%"}}}, "density_g_per_cm3": {"mean": 6.233, "standard_error": 0.047, "cells": 6}, "youngs_modulus_gpa": {"mean": 98.715, "standard_error": 3.492, "cells": 6}, "refractive_index": {"mean": 2.232, "standard_error": 0.011, "cells": 4}, "static_dielectric_constant": {"mean": 15.407, "standard_error": 0.218, "cells": 4}, "mean_coordination": {"mean": 4.776, "standard_error": 0.013, "cells": 6}, "mean_bond_length_angstrom": {"mean": 2.074, "standard_error": 0.001, "cells": 6}, "formation_energy_ev_per_atom": {"mean": -1.64, "standard_error": 0.007, "cells": 6}, "reuss_lower_bound_on_youngs_modulus_gpa": 93.192, "neighbours": {"In": {"O": {"number": 5.483, "median_distance_angstrom": 2.156}}, "O": {"In": {"number": 1.982, "median_distance_angstrom": 2.156}, "Zn": {"number": 1.931, "median_distance_angstrom": 1.99}}, "Zn": {"O": {"number": 4.217, "median_distance_angstrom": 1.99}}}, "notes_on_the_results": {"remarks": ["HSE06's highest filled and lowest empty levels at Γ, which may be a defect's, lie 2.11, 2.03, 1.93, 1.97 eV apart in the cells. It puts the six levels on each side of the gap 1.18 eV further apart, on average, than r²SCAN does.", "No Tauc gap is given, since the fitted line ends below the cells' lowest transitions.", "The cells' own indices are 2.216, 2.262, 2.219, 2.233, and those cells' mean density is 6.267 g/cm³.", "These cells' mean spectrum absorbs at the index's wavelength (α is about 4,000 cm⁻¹), so that figure is the real part."]}, "run_times": ["r²SCAN response to a field in our DFT code, 4 runs (100 to 102 atoms): 28 to 34 s each on one H100."]}